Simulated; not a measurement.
{"film": "Rh", "face": "Rh(111)", "precursor": "RhCp(CO)2", "co_reactants": ["CH3CH(CH3)OH"], "abbreviations": {"CpH": "cyclopentadiene, C5H6", "Cp": "cyclopentadienyl, C5H5"}, "about": "A calculated cycle of thermal atomic layer deposition (ALD), in growth on one face of the film itself, so it says nothing of nucleation on another material. Its values are calculated, and use a measurement only where they say so. The precursor and the process may never have been tried, and volatility wasn't calculated. * marks an adsorbed species, (g) a gas and (s) a solid. Formulas show which atoms are joined, and no multiple bonds.", "caveat": "In rev-vdW-DF2's tests of this slab with Cl, CO and an adatom, a finer k-mesh than the energies' moved an energy of adsorption by up to 0.01 eV (0.6%), a wider cell (where the site was the same) by 0.04 eV (2.1%), and more held layers by 0.06 eV (3.0%), where the percentages are of those energies' mean size. The clean slab has no moment in rev-vdW-DF2, but r²SCAN+rVV10 has a magnetic state that is 3 meV an atom lower, which isn't used.", "series": ["Thermal ALD on Rh(111) with CH3CH(CH3)OH, in which the metal's precursor changes", "Thermal ALD on Rh(111) from RhCp(CO)2, in which the co-reactant changes", "Thermal ALD from RhCp(CO)2 and CH3CH(CH3)OH, in which the film or its face changes"], "conditions": "RhCp(CO)2 at 10 Pa for 2 s, then CH3CH(CH3)OH at 100 Pa for 10 s, each followed by 5 s in vacuum.", "method": {"slab": "The slab was cut from the crystal at rev-vdW-DF2's lattice (a = 3.811 Å), and is 6.6 Å thick, with its lowest 50% of atoms held.", "dft": "Plane-wave PAW DFT in our DFT code. Each adsorbed fragment and each step was calculated alone on a slab about 11 to 14 Å wide. Learned potentials proposed poses and paths, and rev-vdW-DF2 gave the structures and the adsorbates' harmonic vibrations. r²SCAN+rVV10, optB88-vdW and RPBE are single points on those. optB88-vdW is close kin to rev-vdW-DF2, so their agreement shows little. RPBE has no dispersion, and can leave a molecule unbound on those structures, which acts as a false barrier to its landing, so its kinetics means little for bulky precursors.", "network": "The steps were listed by rule: the loss of each ligand, the scissions of small fragments, chosen transfers of H and of ligands, and the ways to volatile products. A step outside that list may be faster. A metal complex or silane that any of our cycles doses is taken only in the pose in which it lands, even where a step makes it on the face. Some have a form that is lower by 0.2 to about 2 eV, so such a step can be far too slow. A larger ligand breaks down only by the one or two routes that a rough search with the learned potential PET-MAD found easiest, and takes H in one order. That choice matters: for one Ru precursor, adding other cycles' carbon fragments cut the growth 7 to 600 times, and the precursor's own deposition thousands of times.", "rates": "Harmonic transition-state theory, on the adsorbates' own modes less a saddle's lowest, with those under 50 cm⁻¹ raised to that, and ideal gases with their full entropy. There's no tunnelling, and equivalent paths count once. Diffusion and a molecule's landing in its adsorbed state are assumed to have no barrier. An atom joins or leaves a solid, with no barrier, as a bare adatom. On a flat face a lone one usually lies well above the solid, so the last ligand may leave more easily at a real step or island. A metal atom can also do so with one of the face's O, as at a kink, and in a further run with one halogen. Either can give etching, which may or may not be real. Where DFT's layers of a compound film's own elements, or of Al or Zn, gather into islands, atoms also pass straight between those and the solids, which can speed etching as well as growth, though a step's values are a lone adatom's. Other atoms first have to leave theirs.", "simulation": "Our own mean-field rate equations, with 15 sites a nm² and nothing fitted to measurements, ran from the clean face for up to 100 cycles. Residues can go on building up for thousands, so even a growth that isn't marked as still changing may later fall, or stop. By-products never return, one with a metal, Si or B but no C or H leaves no faster than its vapour pressure in that functional allows (where it isn't also a reactant, and the calculated solids and 100 Pa of O2 can make it up; RPBE's is often many powers of ten above the others', and can give false etching), and the face keeps its structure. In a cycle, residues stay on top and block the face, and a solid that their chemical potentials favour is only noted. The precursor was also run by itself, on the steps that all its cycles on this face share, and once more with its metal's carbides, nitrides, oxides and phosphides free to grow and one atomic layer of the film within reach. Any carbon of its own can also become graphite, with no barrier, in a third such run, and in no other. In those three its own O, and its N except on a nitride, are crowded as its other fragments are. No other solid has a surface of its own, so the model can miss the growth of an oxide that ends a real window. The cycles ended sooner only where they repeated exactly, or were very slow to integrate. Any others are marked as still changing if their deposit varied by over 5% plus 0.005 atoms a nm² in the last 30, unless they swing. A swing's mean can depend on the time steps. Bare foreign adatoms that are under 1e-20 a site name no solid, unless the face also holds islands of them, or bare carbon chains.", "crowding": "A fragment's binding weakens as in DFT's layers of it, or of one with the same two or more atoms other than H, and steeply beyond the densest, which a small cell can make too sharp for a large ligand. Any other, and NH3, is raised by the layer's spreading pressure times its van der Waals footprint, and if it's volatile by at most its binding. Any attraction in DFT's layers is left out, unless single atoms gather into islands. A gas with a calculated vapour pressure counts as volatile above 1e-4 Pa, a sharp switch that can itself start or stop the growth. Only this cycle's own layers lend their curves, so another cycle on this face may crowd the same fragment differently. A molecule that may lie on top of the layer takes almost no room, so one that evaporates slowly can pile up past a layer. A metal complex's saddle is raised as its reactants are, and any other by the mean of its two sides. There are no hydrogen bonds between unlike species, so NH3 and H2O are hindered too much. In 5678 of our rev-vdW-DF2 calculations of a fragment or a saddle in a layer of another, made after this rule was chosen, the mean rise was 0.52 eV, and 0.80 eV by this rule, whose mean error was 0.50 eV (77% of the rises' mean size). 40% of those layers were of O, CO, Cl or F, and 75% on pure metals. A full layer can jam, since a step's products need their whole size in it, which can give a false lack of growth. Growth can be very sensitive to those sizes: making one residue 7% smaller cut one cycle's a hundredfold, and giving fragments that differ only in H their own sizes, in place of one, moved some onsets by over 200 K, in several functionals alike. The model also assumes that H crowds only H, that bare metal atoms crowd only each other, that a co-reactant's own O, N, halogen, Si, B, Al or Zn species crowd only each other (but for O beside a halide or oxide precursor), and that all the rest crowd each other. In DFT's layers those groups do crowd each other. The assumption stands in for a real layer's defects and for reactions on top of it, so the groups' amounts can add up to more than a real face holds. One further run has a single group. Where a layer was calculated in two cells, and its lone fragment binds more strongly in the wider one than in the narrower, that gain counts as part of the crowding here, also for the fragments that take its curve, and so isn't in the printed steps."}, "checks_against_measurements": ["This model missed our pass mark against published processes (70% of each outcome right, and temperatures within 50 K, better than guessing their median and 75% in order). So did an earlier version, whose cases guided its changes. It ran at its own doses, on flat faces, and is fitted to no case, but wasn't built blind to any. Growth counted, self-limited or not, at any temperature that the paper tried, unless one foreign solid stayed favoured. The figures are rev-vdW-DF2's. Its new cases are too few for a pass. Of 6 processes that grew the metal, it grew it in 3, but all of those are just old cases with one more dose. In 6 that grew an oxide or a nitride, it grew no metal, but nothing else either. For 7 precursors, its temperatures of decomposition were a mean 219 K from the published ones (42% of the absolute temperature; +162 K with its sign), or 120 K (23%; +40 K) if their carbon can become graphite, against 85 K for guessing their median. Many of the published ones are only upper bounds, and one is disputed. On the old cases, which are no test of the changes, it grew the metal in 19 of the 24 that did (RPBE in 4, and rev-vdW-DF2 in 2 if every adsorbate crowds every other), and wrongly in 3 of the 11 that didn't. It was off by 78 K (16%; +58 K) in 18 lowest reported temperatures of growth, against 47 K for guessing, and by 267 K (50%; +255 K) in 8 of decomposition, or 126 K (24%; +37 K) with graphite, against 86 K. Temperatures outside 50 to 650 °C count as those ends, and without graphite 9 of the 15 precursors didn't decompose below 650 °C. Most of the processes that grew the metal burn the ligands of Ru, Rh or Ir, and none confirms the model's growth from a chloride, or of a silicide or an aluminide.", "Against the tabulated enthalpies of 26 whole reactions of 12 precursors (halides, carbonyls and RuO₄), for each molecule of precursor, the mean absolute error was 1.57 eV (47% of the mean size) in rev-vdW-DF2, 1.59 (47%) in r²SCAN+rVV10, 1.94 (57%) in optB88-vdW and 1.76 (52%) in RPBE. Every one was too far uphill in every method, so the methods' spread doesn't show this error. VASP repeated three of them in all but RPBE, and was a further 0.05 to 0.36 eV uphill (2% to 13% of the error). In rev-vdW-DF2, 93 differences between them of over 0.3 eV (5.1 on average) were 15% off, and 95% had the right sign. So rev-vdW-DF2 missed our pass mark (0.5 eV and 15%). For 3 that burn two precursors' ligands, the mean absolute error was 5.53 eV (8.9% of the mean size) in rev-vdW-DF2, 4.46 (7.1%) in r²SCAN+rVV10, 5.67 (9.1%) in optB88-vdW and 4.88 (7.8%) in RPBE. So rev-vdW-DF2 missed our pass mark (the same).", "Against 15 barriers of small molecules on Ru, Rh, Ir and NiAl, derived from measurements (three are those of functionals that match molecular beams, one of them RPBE), the mean absolute error was 0.41 eV (46% of the mean size) in rev-vdW-DF2, 0.50 (55%) in r²SCAN+rVV10, 0.35 (39%) in optB88-vdW and 0.16 (18%) in RPBE. On average rev-vdW-DF2 put the 7 from the gas 0.56 eV (77%) too low, the 5 splittings on the surface 0.29 eV (31%) too low and the 3 recombinations 0.28 eV (22%) too high. In rev-vdW-DF2, 29 differences between them of over 0.2 eV (0.87 on average) were 58% off, and 86% had the right sign. So rev-vdW-DF2 missed our pass mark (0.2 eV and 25%, with differences under 50% off and 85% right in sign). RPBE met it. Trends between faces are barely tested. No measured case had a halogen, a precursor or a large ligand, or was on Mo or a silicide.", "Against 9 binding energies of H, O and small molecules on Ru, Rh and Ir, derived from measurements, the mean absolute error was 0.33 eV (29% of the mean size) in rev-vdW-DF2, 0.49 (43%) in r²SCAN+rVV10, 0.33 (29%) in optB88-vdW and 0.29 (25%) in RPBE. In rev-vdW-DF2, all of them were too strong. RPBE's error is mostly that of NH₃ and two alkanes, which it binds too weakly or not at all. In rev-vdW-DF2, 7 differences between them of over 0.2 eV (0.61 on average) were 25% off, and 100% had the right sign. So rev-vdW-DF2 missed our pass mark (0.2 eV and 25%, with differences under 50% off and 85% right in sign). Trends between faces are barely tested. No measured case had a halogen, a precursor or a large ligand, or was on Mo or a compound."], "this_network": {"fragments": 79, "steps": {"with a saddle": 109, "with an estimated top": 2}, "layers": 12}, "how_steps_are_given": "Each functional's list is the reaction energy and the barrier (electronic, in eV), and log10 of the rate constant per second at 200, 300 and 400 °C. All are for the bare face, and count from reactants that lie apart, so crowding changes them. A rate is the constant times each reactant's coverage, and a landing's is for one site at its dose's pressure. The bonds and the prefactor are rev-vdW-DF2's, and the prefactor goes with the electronic barrier at 300 °C. The lists of fastest steps rank only scissions, chosen transfers and desorption, and not additions or most other reverse steps, which may be faster.", "cycle": {"simulation": "rev-vdW-DF2's at 650 °C", "outcome": "self-limited growth, with solid C favoured", "its last cycle's balance for each Rh atom, to two figures, without traces but with side reactions, which an endless supply of gas can make huge": "RhCp(CO)2(g) + 0.19 CH3CH(CH3)OH(g) → Rh(s) + 0.068 CH3C(CH2)OH(g) + 0.11 CH3C(CH3)O(g) + 2.5 C2H2(g) + 2 CO(g) + 0.21 H2(g)", "route": "One closed route along that cycle's net flows, for one unit of Rh. Others run beside it, so its net reaction needn't be the balance. On balance this route takes up no CH3CH(CH3)OH.", "net": {"reaction": "RhCp(CO)2(g) → Rh(s) + 5/2 C2H2(g) + 2 CO(g)", "electronic energy, and free energy at 200, 300 and 400 °C with each gas at 1 bar, in eV": {"rev-vdW-DF2": [6.61, 3.69, 3.15, 2.61], "r²SCAN+rVV10": [6.97, 4.06, 3.51, 2.97], "optB88-vdW": [6.37, 3.45, 2.91, 2.36], "RPBE": [6.19, 3.27, 2.73, 2.19]}, "agreement": "The functionals agree on the sign at 300 °C, where they differ by up to 0.78 eV, or 25% of its mean size.", "by_other_methods": {"about": "Enthalpy at 298 K, partly from measurement. The gases and the solid's free atoms are in each method, in Gaussians, with rev-vdW-DF2's vibrations. The atoms condense by their elements' measured enthalpies of sublimation (CRC Handbook, 2000), and a compound forms from its elements in rev-vdW-DF2. It has no spin–orbit coupling, whose lowering of a heavy atom would put deposition further downhill. No rate or simulation uses it. Against the tabulated enthalpies of 12 reductions of gaseous halides and oxides by H₂, the mean absolute error was 0.46 eV (20% of the mean size) in ωB97M-V, 0.55 (23%) in ωB97M(2) and 0.35 (15%) in CCSD(T). So ωB97M-V missed our pass mark (0.5 eV and 15%). On the 26 reactions by which the slabs' methods were checked, the mean absolute error was 0.72 eV (21% of the mean size) in ωB97M-V, 0.85 (25%) in ωB97M(2) and 0.32 (9.4%) in CCSD(T). On the 3 that burn ligands, the mean absolute error was 1.68 eV (2.7% of the mean size) in ωB97M-V, 1.68 (2.7%) in ωB97M(2) and 0.32 (2.1%) in CCSD(T) (on the 1 that gave a value). No scored case had Rh or Ir.", "enthalpy_at_25_°C_eV": {"CCSD(T)": 5.28, "ωB97M-V": 5.01, "ωB97M(2)": 5.7}}}, "doses": [{"dose": "RhCp(CO)2", "sum": "RhCp(CO)2(g) + C2* → Rh(s) + CCHCHC* + 3/2 C2H2(g) + 2 CO(g)", "steps": [{"step": "RhCp(CO)2(g) → RhCp(CO)2*", "rev-vdW-DF2": [-3.17, 0.0, 3.7, 3.7, 3.7], "r²SCAN+rVV10": [-3.64, 0.0, 3.7, 3.7, 3.7], "optB88-vdW": [-3.18, 0.0, 3.7, 3.7, 3.7], "RPBE": [-1.42, 0.0, 3.7, 3.7, 3.7]}, {"step": "RhCp(CO)2* → Rh(cyclo[CCHCHCHCH])(CO)2* + H*", "rev-vdW-DF2": [-0.88, 0.53, 8.7, 9.4, 9.8], "r²SCAN+rVV10": [-1.12, 0.44, 9.7, 10.2, 10.5], "optB88-vdW": [-0.66, 0.75, 6.4, 7.4, 8.2], "RPBE": [-0.12, 1.17, 2.0, 3.8, 5.1], "bonds_at_the_saddle": "C–H 1.58 Å", "log10_prefactor": 14.0}, {"step": "Rh(cyclo[CCHCHCHCH])(CO)2* → Rh(CO)2* + cyclo[CCHCHCHCH]*", "rev-vdW-DF2": [0.72, 0.72, 5.3, 6.6, 7.5], "r²SCAN+rVV10": [0.74, 0.78, 4.6, 6.0, 7.0], "optB88-vdW": [0.72, 0.72, 5.2, 6.5, 7.4], "RPBE": [0.62, 0.72, 5.3, 6.5, 7.4], "bonds_at_the_saddle": "Rh–C 2.94 Å", "log10_prefactor": 12.9}, {"step": "cyclo[CCHCHCHCH]* → CHCHCHCHC*", "rev-vdW-DF2": [-0.57, 0.85, 4.3, 5.8, 6.9], "r²SCAN+rVV10": [-0.67, 0.87, 4.1, 5.6, 6.7], "optB88-vdW": [-0.51, 0.9, 3.8, 5.4, 6.5], "RPBE": [-0.5, 0.89, 3.9, 5.4, 6.6], "bonds_at_the_saddle": "C–C 1.98 Å", "log10_prefactor": 13.3}, {"step": "CHCHCHCHC* → CCHCHCHC* + H*", "rev-vdW-DF2": [-0.23, 0.39, 10.6, 11.1, 11.6], "r²SCAN+rVV10": [-0.3, 0.35, 11.0, 11.5, 11.9], "optB88-vdW": [-0.21, 0.42, 10.2, 10.8, 11.3], "RPBE": [-0.27, 0.37, 10.8, 11.3, 11.7], "bonds_at_the_saddle": "C–H 1.50 Å", "log10_prefactor": 14.5}, {"step": "CCHCHCHC* → CHCHCHC* + C*", "rev-vdW-DF2": [0.58, 1.68, -4.7, -1.6, 0.5], "r²SCAN+rVV10": [0.44, 1.68, -4.7, -1.7, 0.5], "optB88-vdW": [0.71, 1.69, -4.8, -1.8, 0.4], "RPBE": [0.76, 1.72, -5.2, -2.0, 0.2], "bonds_at_the_saddle": "C–C 2.31 Å", "log10_prefactor": 13.1}, {"step": "Rh(CO)2* → Rh(CO)* + CO*", "rev-vdW-DF2": [0.16, 0.29, 10.0, 10.6, 11.0], "r²SCAN+rVV10": [0.25, 0.35, 9.4, 10.1, 10.5], "optB88-vdW": [0.13, 0.24, 10.6, 11.0, 11.4], "RPBE": [0.0, 0.12, 11.8, 12.0, 12.2], "bonds_at_the_saddle": "Rh–O 3.14 Å", "log10_prefactor": 13.1}, {"step": "CHCHCHC* → CCHCHC* + H*", "rev-vdW-DF2": [-0.25, 0.33, 10.8, 11.2, 11.5], "r²SCAN+rVV10": [-0.31, 0.3, 11.0, 11.4, 11.7], "optB88-vdW": [-0.21, 0.38, 10.2, 10.7, 11.1], "RPBE": [-0.23, 0.36, 10.4, 10.9, 11.3], "bonds_at_the_saddle": "C–H 1.57 Å", "log10_prefactor": 14.1}, {"step": "Rh(CO)* → Rh* + CO*", "rev-vdW-DF2": [0.14, 0.35, 9.2, 9.9, 10.3], "r²SCAN+rVV10": [0.17, 0.31, 9.6, 10.2, 10.6], "optB88-vdW": [0.18, 0.34, 9.3, 9.9, 10.4], "RPBE": [0.25, 0.42, 8.5, 9.3, 9.8], "bonds_at_the_saddle": "Rh–C 2.54 Å", "log10_prefactor": 12.9}, {"step": "CO* → CO(g)", "times": "2", "rev-vdW-DF2": [2.1, 2.1, -5.7, -1.9, 0.7], "r²SCAN+rVV10": [2.3, 2.3, -7.8, -3.7, -0.8], "optB88-vdW": [2.0, 2.0, -4.6, -1.0, 1.5], "RPBE": [1.58, 1.58, -0.2, 2.7, 4.6], "log10_prefactor": 16.6}, {"step": "2 C* → C2*", "times": "1/2", "rev-vdW-DF2": [0.73, 1.74, -5.2, -2.0, 0.2], "r²SCAN+rVV10": [0.9, 1.87, -6.6, -3.1, -0.7], "optB88-vdW": [0.69, 1.71, -4.9, -1.7, 0.5], "RPBE": [0.64, 1.68, -4.6, -1.5, 0.7], "bonds_at_the_saddle": "C–C 2.29 Å", "log10_prefactor": 13.3}, {"step": "C2* + H* → CHC*", "times": "3/2", "rev-vdW-DF2": [-0.56, 0.76, 5.5, 6.9, 7.9], "r²SCAN+rVV10": [-0.49, 0.82, 4.8, 6.4, 7.4], "optB88-vdW": [-0.6, 0.76, 5.5, 6.9, 7.9], "RPBE": [-0.59, 0.76, 5.5, 6.9, 7.9], "bonds_at_the_saddle": "C–H 1.63 Å", "log10_prefactor": 13.6}, {"step": "CHC* + H* → C2H2*", "times": "3/2", "rev-vdW-DF2": [-0.27, 0.7, 6.0, 7.3, 8.3], "r²SCAN+rVV10": [-0.17, 0.75, 5.4, 6.8, 7.8], "optB88-vdW": [-0.4, 0.7, 6.0, 7.3, 8.3], "RPBE": [-0.39, 0.7, 6.0, 7.3, 8.2], "bonds_at_the_saddle": "C–H 1.61 Å", "log10_prefactor": 13.5}, {"step": "C2H2* → C2H2(g)", "times": "3/2", "rev-vdW-DF2": [2.86, 2.86, -13.0, -7.8, -4.2], "r²SCAN+rVV10": [3.15, 3.15, -16.1, -10.4, -6.4], "optB88-vdW": [2.71, 2.71, -11.5, -6.6, -3.1], "RPBE": [2.1, 2.1, -5.0, -1.2, 1.5], "log10_prefactor": 17.3}, {"step": "Rh* → Rh(s)", "reaction_energy_eV": {"rev-vdW-DF2": -1.55, "r²SCAN+rVV10": -1.62, "optB88-vdW": -1.47, "RPBE": -1.36}}]}, {"dose": "CH3CH(CH3)OH", "sum": "CCHCHC* → C2H2(g) + C2*", "steps": [{"step": "CCHCHC* → CHCHC* + C*", "rev-vdW-DF2": [0.54, 1.53, -2.7, 0.0, 2.0], "r²SCAN+rVV10": [0.39, 1.54, -2.8, 0.0, 1.9], "optB88-vdW": [0.56, 1.56, -3.1, -0.3, 1.7], "RPBE": [0.59, 1.58, -3.3, -0.4, 1.6], "bonds_at_the_saddle": "C–C 2.08 Å", "log10_prefactor": 13.5}, {"step": "CHCHC* → CHC* + CH*", "rev-vdW-DF2": [-0.07, 1.14, 2.0, 4.1, 5.5], "r²SCAN+rVV10": [-0.16, 1.19, 1.5, 3.6, 5.1], "optB88-vdW": [0.0, 1.17, 1.7, 3.8, 5.2], "RPBE": [-0.01, 1.18, 1.6, 3.7, 5.2], "bonds_at_the_saddle": "C–C 2.00 Å", "log10_prefactor": 14.1}, {"step": "CH* → C* + H*", "rev-vdW-DF2": [0.28, 1.03, 3.5, 5.2, 6.4], "r²SCAN+rVV10": [0.17, 0.98, 3.9, 5.6, 6.8], "optB88-vdW": [0.35, 1.09, 2.8, 4.6, 5.9], "RPBE": [0.37, 1.1, 2.7, 4.5, 5.9], "bonds_at_the_saddle": "C–H 1.61 Å", "log10_prefactor": 14.2}, {"step": "CHC* + H* → C2H2*", "values": "as above"}, {"step": "C2H2* → C2H2(g)", "values": "as above"}, {"step": "2 C* → C2*", "values": "as above"}]}]}, "competing_reactions": {"fastest_steps_of_each_reactant_and_ligand": {"RhCp(CO)2*": [{"step": "RhCp(CO)2* → RhCp(CO)* + CO*", "rev-vdW-DF2": [-0.6, 0.05, 12.2, 12.3, 12.4], "r²SCAN+rVV10": [-0.75, 0.04, 12.3, 12.4, 12.5], "optB88-vdW": [-0.46, 0.05, 12.2, 12.3, 12.4], "RPBE": [-0.03, 0.03, 12.4, 12.5, 12.5], "bonds_at_the_saddle": "Rh–C 2.53 Å", "log10_prefactor": 12.8}, {"step": "RhCp(CO)2* → Rh(cyclo[CCHCHCHCH])(CO)2* + H*", "values": "as above"}, {"step": "RhCp(CO)2* → Rh(CO)2* + (Cp)*", "note": "Its top is the highest of several saddles.", "rev-vdW-DF2": [-0.84, 0.44, 8.4, 9.1, 9.6], "r²SCAN+rVV10": [-1.05, 0.42, 8.6, 9.3, 9.8], "optB88-vdW": [-0.68, 0.44, 8.4, 9.2, 9.7], "RPBE": [-0.24, 0.63, 6.4, 7.5, 8.2], "bonds_at_the_saddle": "Rh–C 2.20 Å", "log10_prefactor": 13.0}, {"step": "RhCp(CO)2* → RhCp(CO)2(g)", "rev-vdW-DF2": [3.17, 3.17, -15.2, -9.4, -5.4], "r²SCAN+rVV10": [3.64, 3.64, -20.1, -13.5, -8.9], "optB88-vdW": [3.18, 3.18, -15.2, -9.4, -5.4], "RPBE": [1.42, 1.42, 3.6, 6.1, 7.8], "log10_prefactor": 18.5}], "CH3CH(CH3)OH*": [{"step": "CH3CH(CH3)OH* → CH3CH(CH3)OH(g)", "rev-vdW-DF2": [0.83, 0.83, 8.3, 9.7, 10.6], "r²SCAN+rVV10": [1.03, 1.03, 6.1, 7.9, 9.1], "optB88-vdW": [0.9, 0.9, 7.6, 9.1, 10.1], "RPBE": [-0.06, 0.0, 13.0, 13.1, 13.1], "log10_prefactor": 17.0}, {"step": "CH3CH(CH3)OH* → CH3CH(CH3)O* + H*", "rev-vdW-DF2": [-0.29, 0.79, 6.6, 7.7, 8.5], "r²SCAN+rVV10": [-0.42, 0.83, 6.2, 7.4, 8.2], "optB88-vdW": [-0.26, 0.84, 6.2, 7.3, 8.1], "RPBE": [0.01, 0.97, 4.8, 6.2, 7.2], "bonds_at_the_saddle": "O–H 1.54 Å", "log10_prefactor": 14.7}, {"step": "CH3CH(CH3)OH* → CH3CH(CH2)OH* + H*", "rev-vdW-DF2": [0.0, 0.68, 6.4, 7.4, 8.1], "r²SCAN+rVV10": [-0.11, 0.63, 6.9, 7.8, 8.5], "optB88-vdW": [0.08, 0.78, 5.2, 6.4, 7.3], "RPBE": [0.27, 0.92, 3.8, 5.2, 6.3], "bonds_at_the_saddle": "C–H 1.49 Å", "log10_prefactor": 13.3}], "(Cp)*": [{"step": "(Cp)* → cyclo[CCHCHCHCH]* + H*", "rev-vdW-DF2": [0.69, 1.13, 2.8, 4.7, 6.0], "r²SCAN+rVV10": [0.66, 1.16, 2.6, 4.5, 5.9], "optB88-vdW": [0.74, 1.19, 2.3, 4.2, 5.6], "RPBE": [0.74, 1.19, 2.3, 4.2, 5.6], "bonds_at_the_saddle": "C–H 1.71 Å", "log10_prefactor": 14.7}, {"step": "(Cp)* → CHCHCHCHCH*", "rev-vdW-DF2": [0.36, 1.14, 1.6, 3.6, 5.0], "r²SCAN+rVV10": [0.31, 1.17, 1.3, 3.3, 4.8], "optB88-vdW": [0.44, 1.2, 0.9, 3.0, 4.5], "RPBE": [0.47, 1.23, 0.6, 2.8, 4.3], "bonds_at_the_saddle": "C–C 1.99 Å", "log10_prefactor": 13.6}], "CO*": [{"step": "CO* → CO(g)", "values": "as above"}, {"step": "CO* → C* + O*", "rev-vdW-DF2": [0.96, 2.8, -16.9, -11.8, -8.2], "r²SCAN+rVV10": [0.79, 2.83, -17.2, -12.1, -8.4], "optB88-vdW": [1.0, 2.84, -17.4, -12.2, -8.5], "RPBE": [1.24, 3.04, -19.5, -13.9, -10.0], "bonds_at_the_saddle": "C–O 1.86 Å", "log10_prefactor": 12.8}]}, "the_precursor_alone": {"about": "One dose and purge of the precursor on the clean face at 400 °C, in rev-vdW-DF2's simulation.", "gases_given_off_less_taken_up_per_nm2": {"CO(g)": 8.8, "RhCp(CO)2(g)": -4.4, "H2(g)": 3.8, "CpH(g)": 0.42, "C2H2(g)": 0.018}, "left_on_each_nm2": {"CCHCHCHC*": 3.7, "CCHCHC*": 0.29}, "one_of_its_routes": "RhCp(CO)2(g) → Rh(s) + CCHCHCHC* + 2 CO(g) + H2(g)", "steps": [{"step": "RhCp(CO)2(g) → RhCp(CO)2*", "values": "as above"}, {"step": "RhCp(CO)2* → RhCp(CO)* + CO*", "values": "as above"}, {"step": "RhCp(CO)* → Rh(Cp)* + CO*", "rev-vdW-DF2": [0.0, 0.23, 10.4, 11.0, 11.4], "r²SCAN+rVV10": [0.11, 0.31, 9.5, 10.3, 10.8], "optB88-vdW": [-0.04, 0.14, 11.4, 11.8, 12.1], "RPBE": [-0.66, 0.0, 13.0, 13.1, 13.1], "bonds_at_the_saddle": "Rh–C 2.68 Å", "log10_prefactor": 13.0}, {"step": "Rh(Cp)* → Rh* + (Cp)*", "note": "Its top is the highest of several saddles.", "rev-vdW-DF2": [0.07, 0.71, 4.7, 5.9, 6.7], "r²SCAN+rVV10": [0.01, 0.66, 5.2, 6.3, 7.1], "optB88-vdW": [0.13, 0.76, 4.1, 5.4, 6.3], "RPBE": [0.69, 1.3, -1.6, 0.7, 2.3], "bonds_at_the_saddle": "Rh–C 2.08 Å", "log10_prefactor": 12.1}, {"step": "(Cp)* → cyclo[CCHCHCHCH]* + H*", "values": "as above"}, {"step": "cyclo[CCHCHCHCH]* → CHCHCHCHC*", "values": "as above"}, {"step": "CHCHCHCHC* → CCHCHCHC* + H*", "values": "as above"}, {"step": "CO* → CO(g)", "times": "2", "values": "as above"}, {"step": "2 H* → H2*, with no saddle by assumption", "note": "Many starts of H2* fell apart as they relaxed on the learned potential PET-MAD, so the simulation lets it split and rejoin with no saddle, beside any path that has one. DFT didn't test that.", "reaction_energy_eV": {"rev-vdW-DF2": 0.57, "r²SCAN+rVV10": 0.62, "optB88-vdW": 0.53, "RPBE": 0.53}}, {"step": "H2* → H2(g)", "rev-vdW-DF2": [0.47, 0.47, 9.4, 10.2, 10.7], "r²SCAN+rVV10": [0.65, 0.65, 7.4, 8.6, 9.3], "optB88-vdW": [0.39, 0.39, 10.3, 10.9, 11.3], "RPBE": [0.22, 0.22, 12.0, 12.3, 12.6], "log10_prefactor": 14.3}, {"step": "Rh* → Rh(s)", "values": "as above"}]}, "by_thermodynamics": {"about": "Each reactant's most favourable overall reaction by itself or with the film, whatever its rate, among the calculated solids and this network's gases, by rev-vdW-DF2's free energy at 300 °C.", "RhCp(CO)2": {"reaction": "RhCp(CO)2(g) → Rh(s) + 19/4 C(s) + CO2(g) + 5/4 CH4(g)", "electronic energy, and free energy at 200, 300 and 400 °C with each gas at 1 bar, in eV": {"rev-vdW-DF2": [-3.49, -3.92, -4.01, -4.08], "r²SCAN+rVV10": [-3.61, -4.04, -4.12, -4.2], "optB88-vdW": [-3.52, -3.95, -4.04, -4.11], "RPBE": [-2.49, -2.91, -3.0, -3.07]}, "agreement": "The functionals agree on the sign at 300 °C, where they differ by up to 1.12 eV, or 30% of its mean size."}, "CH3CH(CH3)OH": {"reaction": "CH3CH(CH3)OH(g) → 1/2 C(s) + 1/2 CO2(g) + 2 CH4(g)", "electronic energy, and free energy at 200, 300 and 400 °C with each gas at 1 bar, in eV": {"rev-vdW-DF2": [-0.65, -1.7, -1.89, -2.07], "r²SCAN+rVV10": [-0.63, -1.68, -1.87, -2.05], "optB88-vdW": [-0.7, -1.75, -1.94, -2.12], "RPBE": [-0.94, -1.99, -2.18, -2.36]}, "agreement": "The functionals agree on the sign at 300 °C, where they differ by up to 0.31 eV, or 16% of its mean size."}}, "decomposition_in_the_gas": {"method": "Single points in Gaussian bases in our DFT code, on PBE0-D3(BJ) structures, for the single steps that a search with the learned potential OrbMol-v2 found likeliest. Saddles have transition-state theory's rates, and bonds that break without one a ceiling, from rejoining at every collision. The rates are for 10 Pa of the vapour in 100 Pa of N2, and are forward ones alone, so less is lost where the products rejoin. Surfaces, chains and routes of several steps aren't counted, and can be far faster. Against 5 measured rates of silanes' and aluminium alkyls' eliminations at high pressure, the rates were off by a mean factor of 18.1 in ωB97M-V, 19.8 in PBE0-D3(BJ) and 86.0 in r²SCAN-D4. As free-energy barriers, in ωB97M-V, 8 differences between them of over 0.2 eV (0.68 on average) were 29% off, and 100% had the right sign. So ωB97M-V missed our pass mark (tenfold, with differences under 50% off and 85% right in sign). No transition metal's rate was checked, nor the slowing at low pressure. These rates aren't in the simulation.", "RhCp(CO)2": {"fastest_at_400_°C": "RhCp(CO)2 → RhCp(CO) + CO", "log10 of a ceiling on the calculated channels' forward rate per second at 200, 300 and 400 °C": {"ωB97M-V": [-5.1, -1.1, 1.8], "PBE0-D3(BJ)": [-8.3, -3.7, -0.5], "r²SCAN-D4": [-9.8, -5.0, -1.6], "ωB97M(2)": [-7.9, -3.4, -0.2], "CCSD(T)": [-7.0, -2.6, 0.5]}}, "CH3CH(CH3)OH": {"fastest_at_400_°C": "CH3CH(CH3)OH → CH3CHCH2 + H2O", "log10 of the calculated channels' forward rate per second at 200, 300 and 400 °C": {"ωB97M-V": [-16.1, -10.9, -7.3], "PBE0-D3(BJ)": [-15.7, -10.5, -6.9], "r²SCAN-D4": [-14.0, -9.2, -5.6], "ωB97M(2)": [-16.6, -11.3, -7.6], "CCSD(T)": [-16.9, -11.6, -7.8]}}}}, "simulated_growth": {"about": "Simulated every 25 °C. Growth is the metal's atoms a nm² in the last cycle, and counts from 0.15. It's unlimited, as in chemical vapour deposition, if it's over 30 or if a dose of the precursor by itself still deposits over a quarter as much after 200 to 1,900 s of it, on the shared steps, which lack any traps or routes that this cycle's add. That deposit may then still be changing, by tenfold or more. What one reactant deposits otherwise is named at about that share, and etching is a net loss of the metal. Such rates assume an endless supply of gas. Self-limited growth needn't be saturated, since the cycle may clear the residues that stop a reactant by itself. A window is where growth is self-limited, the metal's share of the deposit is within 9 at.% of the film's, the precursor doesn't go on depositing with its residues, and no foreign solid is named. One is named only if it's favoured at the end of every dose (in unlimited growth, of the precursor's), among the elements and the incomplete set of compounds, nearly all binary, that were calculated. The face also has to hold over one atom a nm² of each of its foreign elements, even if only in whole ligands, so a solid may be favoured within a window too. Of several, the one that gains most for each of its atoms is named, though another may be more stable. Wherever growth passed those tests as self-limited, up to five cycles were also run with the precursor's dose 100 times as long, and likewise with that of any co-reactant with Al or Zn. The precursor's part of a deposit is its metal, and that co-reactant's is all the rest. Unless that part was then under 4.5 atoms a nm², or under 7.5 times the usual growth, whole runs followed with the dose 10 and 100 times as long, and one that swings gives its mean. A rise from one length to the next is steep if each usual dose's length adds over 0.15 atoms a nm², and over a quarter of the usual growth. Growth doesn't count as self-limited where that part passes 45 atoms a nm² (80 for the precursor on a metal, with a co-reactant of Si or B, or with one of Al or Zn where the precursor alone deposits under 0.15) with or after a steep rise, even if it then levels off. Where the hundredfold dose gave under 45, but over 13.5 and over 22.5 times the usual growth, a dose 1,000 times as long was run too, which counts only if its own rise is steep. All those runs start from the clean face, which a longer dose can poison sooner, so a rise can be missed. The amounts are given up to 400 °C, and not for the further runs. All four functionals put every checked deposition from a halide, a carbonyl or RuO4 too far uphill, by about half of its enthalpy's mean size, so a lack of growth, or etching, may be false even where they agree.", "doubt": "The precursor's carbon has no sink in the model's main runs, so any that stays shuts the face, and limits the growth by assumption. A lack of deposition by the precursor alone, or a window's upper end, is therefore no sign that it's stable. In the other limit, if its carbon can also become graphite with no barrier, which may be too easy, the precursor alone first goes on depositing at 400 °C in rev-vdW-DF2. Only bare C atoms and chains become graphite, so any other fragments can jam the face, and delay that by over 100 K.", "rev-vdW-DF2": {"outcomes": {"50 to 625 °C": "no growth of Rh, with solid C favoured", "650 °C": "self-limited growth, with solid C favoured"}, "°C": [100, 150, 200, 250, 300, 350, 400], "Rh in a cycle": [0.017, 0, 0, 0, 0, 0, 0], "Rh from the precursor alone, with no sink for its carbon": [0.02, 0, 0, 0, 0, 0, 0], "Rh from the precursor alone, if its residues can form solids, and its carbon graphite, with no barrier": [0.02, 0, 0, 0, 0, 0.008, 0.45], "still_changing_in_the_last_cycle": "125 °C", "earlier_cycles_that_did_grow_where_the_last_doesn't,_if_ten_or_more": {"150 °C": 15}, "C left in broken ligands by its first dose": [4.9, 9.7, 20, 20, 20, 20, 20], "at_400_°C_where_the_cycles_give_no_growth": {"left_on_each_nm2": {"CCHCHC*": 4.4}}}, "r²SCAN+rVV10": {"outcomes": {"50 to 650 °C": "no growth of Rh, with solid C favoured"}, "°C": [100, 150, 200, 250, 300, 350, 400], "Rh in a cycle": [0, 0, 0, 0, 0, 0, 0], "Rh from the precursor alone, with no sink for its carbon": [0, 0.028, 0, 0, 0, 0, 0], "Rh from the precursor alone, if its residues can form solids, and its carbon graphite, with no barrier": [0, 0.028, 0, 0, 0, 0, 0.37], "earlier_cycles_that_did_grow_where_the_last_doesn't,_if_ten_or_more": {"150 °C": 11}, "C left in broken ligands by its first dose": [4.1, 7.7, 10, 20, 20, 20, 20], "at_400_°C_where_the_cycles_give_no_growth": {"left_on_each_nm2": {"CCHCHC*": 3.0, "CCHCHCHC*": 1.3}}}, "optB88-vdW": {"outcomes": {"50 to 575 °C": "no growth of Rh, with solid C favoured", "600 to 650 °C": "self-limited growth, with solid C favoured"}, "°C": [100, 150, 200, 250, 300, 350, 400], "Rh in a cycle": [0, 0, 0, 0, 0, 0, 0], "Rh from the precursor alone, with no sink for its carbon": [0.024, 0, 0, 0, 0, 0, 0], "Rh from the precursor alone, if its residues can form solids, and its carbon graphite, with no barrier": [0.024, 0, 0, 0, 0, 0.0084, 0.31], "still_changing_in_the_last_cycle": "75 °C", "earlier_cycles_that_did_grow_where_the_last_doesn't,_if_ten_or_more": {"100 °C": 22}, "C left in broken ligands by its first dose": [1.4, 14, 20, 20, 20, 20, 20], "at_400_°C_where_the_cycles_give_no_growth": {"left_on_each_nm2": {"CCHCHC*": 3.2, "CCHCHCHC*": 1.1}}}, "RPBE": {"outcomes": {"50 °C": "no growth of Rh", "75 to 650 °C": "no growth of Rh, with solid C favoured"}, "°C": [100, 150, 200, 250, 300, 350, 400], "Rh in a cycle": [0, 0, 0, 0, 0, 0, 0], "Rh from the precursor alone, with no sink for its carbon": [0.016, 0.0086, 0, 0, 0, 0, 0], "Rh from the precursor alone, if its residues can form solids, and its carbon graphite, with no barrier": [0.016, 0.0086, 0, 0, 0.029, 0.75, 3.8], "C left in broken ligands by its first dose": [1.0, 8.2, 11, 13, 13, 13, 13], "at_400_°C_where_the_cycles_give_no_growth": {"left_on_each_nm2": {"CCHCHC*": 3.6, "C*": 0.7, "C2*": 0.28}, "most_limiting_step": "RhCp(CO)2* → Rh(CO)2* + (Cp)*, in the dose and purge of RhCp(CO)2. Its barrier on the bare face is 0.63 eV. Made ten times faster both ways, it raises the growth a few cycles later from 0.00017 to 0.00048, the most of 19 tried that pile up no residue. Over the last 20 of 200 more cycles the mean growth is 0.00017 with that haste, and 6.6e-05 without."}}, "rev-vdW-DF2, if every adsorbate crowds every other": {"50 to 650 °C": "no growth of Rh, with solid C favoured"}}, "one_simulated_cycle": {"about": "Cycle 100 of rev-vdW-DF2's simulation at 650 °C, on each nm². Only the largest amounts are given.", "doses": [{"dose": "RhCp(CO)2", "gases_given_off_less_taken_up": {"CO(g)": 0.5, "C2H2(g)": 0.32, "RhCp(CO)2(g)": -0.25, "H2(g)": 0.01}, "left_after_its_purge": {"CCHCHC*": 3.1, "C2*": 1.9, "C*": 0.15}}, {"dose": "CH3CH(CH3)OH", "gases_given_off_less_taken_up": {"C2H2(g)": 0.31, "CH3CH(CH3)OH(g)": -0.047, "H2(g)": 0.042, "CH3C(CH3)O(g)": 0.027, "CH3C(CH2)OH(g)": 0.017}, "left_after_its_purge": {"CCHCHC*": 2.8, "C2*": 2.1, "C*": 0.29}}]}, "simulated_window_up_to_400_°C": {"rev-vdW-DF2": "none", "r²SCAN+rVV10": "none", "optB88-vdW": "none", "RPBE": "none", "agreement": "No functional has one.", "rev-vdW-DF2, if every adsorbate crowds every other": "none"}}